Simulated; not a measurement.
{"formula": "RbNaZrO3", "space_group": "C2/c", "property": "Bader charges", "method": {"name": "r²SCAN, with Bader's analysis of the density", "program": "our DFT code", "known_error": "In our tests on over 100 crystals, our DFT code's and VASP's mean charges of an element differed by 0.01 e in the median, and by about 0.3 e at most, in perchlorates, where our DFT code's match a calculation with all the electrons."}, "notes": ["Sites are numbered by element in the order of the structure's list, and are given only where an element's atoms differ by 0.05 e or more.", "A Bader charge is not an oxidation state: in a salt it's usually smaller, and in an alloy it also counts how the atoms share the space.", "Our own script averages the atoms' charges, and gives any maximum of the density on a bond between two like atoms of a non-metal or metalloid to those atoms.", "The remaining notes are on the crystal's structure and ground state.", "The gap in r²SCAN is typically 20 to 30% too narrow, by our tests."], "values": {"mean_charges_e": {"Rb": 0.83, "Na": 0.87, "Zr": 2.49, "O": -1.4}, "charges_of_unlike_sites_e": {"O1": -1.36, "O2": -1.42}, "mean_basin_volumes_Å3": {"Rb": 26.0, "Na": 8.5, "Zr": 11.4, "O": 18.3}}, "structure": {"cell": {"a": 6.017, "b": 11.456, "c": 5.853, "beta": 92.68}, "sites": [["Rb", "4e", 0, 0.2321, 0.25], ["Na", "4e", 0, 0.9261, 0.25], ["Zr", "4e", 0, 0.557, 0.25], ["O", "4e", 0, 0.7242, 0.25], ["O", "8f", 0.2224, 0.4914, 0.5002]], "relaxed_in": "r²SCAN", "starting_structure": "a calculated one from the Alexandria database"}, "ground_state": {"method": "r²SCAN", "program": "our DFT code", "energy_above_hull_meV_per_atom": 26, "magnetic_order": "none"}, "run_times": {"this_property": ["Our DFT code, r²SCAN single point with Bader charges (12 atoms, 192 k-points): 25 s on 4 vCPUs (Intel Xeon)."]}}